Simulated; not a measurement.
{"material": "amorphous Ge₃₃Se₃₆Te₃₁", "family": "infrared chalcogenide glasses", "design": {"base": "Ge", "second": "Te", "second_percent": 31, "third": "Se", "third_percent": 36, "fourth": null, "fourth_percent": 0}, "nominal_atomic_percent": {"Ge": 33.0, "Se": 36.0, "Te": 31.0}, "method": "One cell of this glass, which learned potentials quenched from the melt and DFT then relaxed. One cell's values scatter about the glass's. The melts were cooled under a load, which was chosen to bring six trial glasses near their measured densities. So fast a quench leaves more disorder than a real glass has, and the composition may really crystallise or unmix. VASP then calculated the cells in r²SCAN+rVV10 at one k-point, without spin. A cell counts as relaxed if no force is over 0.15 eV/Å. A learned potential proposes how the ions follow a strain or a field, and directions in which it slides are pinned. That can leave one cell's modulus a fifth too high. The moduli are Voigt's averages, an upper bound. Neighbours are counted within 0.4 Å of the sum of their covalent radii but not across four-membered rings, and their means are over the atoms. The mean bond length averages each kind of bond's median. The formation energy is from the elements' crystals and molecules, whose runs had their own cutoff and k-meshes, with no correction. The electrons' responses are plain r²SCAN's. The spectrum is of independent electrons on a finer mesh, with the empty bands raised by HSE06's shift. Tauc's line is fitted where α is 100,000 to 400,000 per cm. The index is at 1550 nm, from that spectrum alone. The index leaves out the defects' absorption, below the Tauc gap or under 0.25 eV in r²SCAN. A nearly gapless cell's index can be a fifth from the others'.", "check_against_measurements": {"summary": "Against measurements on chalcogenide films and glasses, this method's mean error, and its root-mean-square error in a change, were: density 3% low and 4% (32 cases, and 1 with no value); Young's modulus 14% low and 20% (32 cases); index 7% high and 11% (18 cases); dielectric constant κ 4% high and 24% (8 cases, and 2 with no value); Tauc gap 22% low and 29% (27 cases). Over amorphous materials of all sorts, they were 1% high and 2% for 50 bond lengths, and 1% high and 13% for 53 coordination numbers. Between like materials the Tauc gap did no better than predicting no change. There were too few cases to judge dielectric constant κ. No formation energy or thermal conductivity was compared.", "properties": {"density": {"bar": "met", "least_change_taken_as_resolved": "10%"}, "Young's modulus": {"bar": "missed, with an error in a change of 20%, against a bar of 13% and 44% for predicting no change", "least_change_taken_as_resolved": "22%"}, "refractive index": {"bar": "missed, with an error in a change of 11%, against a bar of 3.5% and 22% for predicting no change", "least_change_taken_as_resolved": "13%"}, "mean bond length": {"bar": "missed, with an error in a change of 2.7% among films, against a bar of 2% and 22% for predicting no change", "least_change_taken_as_resolved": "4%"}, "mean coordination number": {"bar": "missed, with an error in a change of 13% (15% among films), against a bar of 10% and 69% for predicting no change", "least_change_taken_as_resolved": "17%"}}, "failed": {"Tauc gap, between like materials": "an error in a change of 29%, against a bar of 9% and 24% for predicting no change"}}, "atoms_in_the_cell": {"Ge": 33, "Se": 36, "Te": 31}, "density_g_per_cm3": 4.807, "youngs_modulus_gpa": 17.767, "mean_coordination": 2.68, "mean_bond_length_angstrom": 2.51, "formation_energy_ev_per_atom": -0.082, "static_dielectric_constant": 14.329, "refractive_index": 3.223, "tauc_gap_ev": 0.931, "bulk_modulus_gpa": 13.507, "shear_modulus_gpa": 6.936, "electronic_dielectric_constant": 9.29, "hse06_gap_between_levels_at_gamma_ev": 1.074, "failures": [], "structure_from_the_learned_potential": {"cubic_cell_side_angstrom": 14.631, "positions_angstrom": {"Ge": [[7.2, 10.005, 2.445], [4.607, 1.964, 12.372], [1.519, 3.879, 9.708], [13.497, 11.025, 7.758], [12.825, 0.719, 9.422], [13.761, 4.497, 13.751], [11.007, 1.868, 3.688], [4.142, 12.218, 11.198], [1.462, 6.642, 2.962], [8.098, 6.298, 1.184], [0.058, 8.048, 14.223], [7.026, 14.508, 11.177], [1.126, 9.297, 5.337], [5.825, 13.509, 1.272], [6.128, 4.326, 6.909], [9.838, 13.015, 9.297], [2.372, 11.026, 8.52], [0.988, 0.077, 12.965], [4.738, 5.734, 0.952], [10.012, 12.288, 1.675], [12.844, 4.161, 7.645], [7.986, 11.118, 13.744], [10.496, 9.541, 9.4], [14.167, 3.406, 1.389], [1.297, 10.971, 12.319], [7.031, 1.883, 3.662], [7.106, 13.18, 3.536], [11.866, 1.924, 12.35], [12.831, 14.61, 1.26], [9.309, 3.691, 6.403], [4.79, 5.746, 12.23], [10.967, 6.694, 0.146], [5.763, 6.78, 9.628]], "Se": [[5.891, 10.999, 0.689], [6.69, 12.221, 11.796], [6.679, 0.182, 5.28], [6.966, 1.71, 12.693], [12.706, 14.333, 11.536], [0.835, 6.027, 13.263], [3.527, 6.66, 10.428], [1.137, 9.098, 7.734], [12.497, 0.009, 3.623], [6.607, 11.001, 4.513], [6.843, 4.384, 0.653], [14.229, 9.334, 12.269], [1.606, 4.387, 2.203], [6.719, 5.073, 10.994], [1.059, 12.162, 10.204], [3.465, 10.228, 12.631], [9.499, 13.203, 3.796], [12.739, 8.027, 0.989], [11.591, 5.195, 13.076], [10.225, 1.585, 5.906], [9.492, 9.954, 1.854], [4.617, 10.705, 9.057], [8.87, 7.425, 13.878], [9.234, 0.331, 10.472], [12.736, 9.102, 9.111], [14.214, 2.804, 12.232], [8.688, 13.301, 14.614], [10.247, 11.361, 10.915], [10.165, 5.807, 2.213], [2.175, 4.711, 7.483], [6.001, 6.664, 7.272], [7.846, 3.329, 8.251], [5.186, 7.399, 13.81], [3.684, 3.954, 13.388], [11.564, 1.675, 0.253], [0.78, 12.454, 14.096]], "Te": [[0.627, 0.938, 1.014], [9.382, 9.953, 6.996], [3.48, 6.512, 4.608], [6.973, 8.973, 10.275], [12.446, 12.132, 0.648], [11.327, 2.878, 9.323], [6.447, 7.535, 2.803], [14.51, 11.273, 4.112], [1.878, 8.716, 1.329], [2.987, 12.689, 6.635], [11.027, 5.632, 6.455], [3.67, 14.517, 13.528], [3.622, 9.262, 4.598], [3.176, 0.659, 3.763], [11.842, 10.567, 5.563], [0.553, 1.468, 8.519], [3.918, 3.064, 6.43], [4.251, 2.334, 9.788], [8.034, 12.291, 7.578], [5.341, 14.531, 9.174], [0.558, 13.497, 5.673], [14.094, 2.493, 6.045], [9.348, 7.502, 10.43], [4.86, 2.208, 2.246], [7.462, 4.37, 4.598], [9.041, 1.864, 1.977], [11.894, 13.547, 7.764], [14.339, 5.777, 8.963], [12.703, 3.921, 3.559], [3.46, 12.851, 2.545], [14.159, 7.377, 4.575]]}}, "structure_relaxed_by_dft": {"cubic_cell_side_angstrom": 14.7, "positions_angstrom": {"Ge": [[7.097, 10.194, 2.468], [4.61, 1.8, 12.382], [1.769, 3.869, 9.672], [13.329, 10.644, 8.128], [12.878, 0.769, 9.413], [13.893, 4.499, 13.842], [11.075, 1.952, 3.678], [4.194, 12.319, 11.154], [1.479, 6.753, 2.899], [8.165, 6.437, 1.148], [0.11, 8.091, 14.239], [7.2, 14.484, 11.185], [1.055, 9.417, 5.286], [5.812, 13.712, 1.325], [6.251, 4.368, 6.993], [10.037, 12.965, 9.31], [2.331, 11.177, 8.611], [0.987, 0.088, 13.043], [4.78, 5.983, 1.091], [9.973, 12.429, 1.728], [12.968, 4.264, 7.797], [7.925, 11.199, 13.905], [10.404, 9.254, 9.218], [14.301, 3.432, 1.406], [1.291, 11.105, 12.365], [7.072, 1.998, 3.702], [7.13, 13.345, 3.584], [12.025, 1.894, 12.385], [12.854, 14.692, 1.251], [9.457, 3.771, 6.435], [4.704, 5.624, 12.336], [11.08, 6.727, 0.141], [5.633, 6.785, 9.728]], "Se": [[5.764, 11.159, 0.74], [6.7, 12.234, 11.834], [6.736, 0.305, 5.347], [6.982, 1.606, 12.697], [12.89, 14.39, 11.513], [0.915, 6.04, 13.371], [3.399, 6.603, 10.562], [0.899, 9.369, 7.706], [12.55, 0.082, 3.62], [6.581, 11.151, 4.567], [6.845, 4.558, 0.683], [14.392, 9.352, 12.262], [1.655, 4.454, 2.22], [6.599, 5.003, 11.004], [0.949, 12.285, 10.26], [3.481, 10.409, 12.674], [9.526, 13.292, 3.877], [12.891, 8.016, 0.98], [11.731, 5.222, 13.161], [10.328, 1.657, 5.909], [9.387, 10.089, 1.842], [4.481, 10.495, 9.113], [9.009, 7.51, 13.907], [9.537, 14.696, 10.867], [12.511, 8.364, 8.748], [14.358, 2.821, 12.306], [8.604, 13.429, 0.049], [10.586, 11.111, 10.702], [10.214, 5.897, 2.208], [2.376, 4.679, 7.447], [5.945, 6.694, 7.376], [8.017, 3.391, 8.301], [5.053, 7.408, 13.804], [3.691, 3.758, 13.45], [11.589, 1.658, 0.205], [0.65, 12.523, 14.147]], "Te": [[0.61, 0.897, 1.069], [9.387, 10.039, 6.908], [3.438, 6.6, 4.617], [6.907, 8.918, 10.495], [12.399, 12.204, 0.691], [11.409, 2.964, 9.448], [6.51, 7.661, 2.797], [14.551, 11.439, 4.107], [1.901, 8.858, 1.272], [3.012, 12.784, 6.707], [11.132, 5.751, 6.613], [3.677, 14.469, 13.619], [3.587, 9.353, 4.663], [3.159, 0.857, 3.718], [12.066, 10.715, 5.576], [0.572, 1.482, 8.504], [4.089, 3.048, 6.42], [4.154, 2.076, 9.815], [8.072, 12.349, 7.717], [5.746, 14.574, 9.039], [0.573, 13.594, 5.798], [14.164, 2.595, 6.138], [9.178, 7.332, 10.359], [4.927, 2.28, 2.212], [7.565, 4.484, 4.679], [9.08, 1.95, 2.0], [11.985, 13.719, 7.714], [14.558, 5.735, 9.218], [12.787, 3.984, 3.524], [3.453, 13.027, 2.638], [14.234, 7.44, 4.548]]}}, "run_times": ["melt and quench on a learned NEP in LAMMPS, and an anneal on PET-MAD-S 1.6, 6 runs (100 atoms): 972 to 1,108 s each on 4 vCPUs (AMD EPYC, Intel Xeon).", "r²SCAN+rVV10 relaxation in VASP, 6 runs (100 atoms): 653 to 1,612 s each on 16 vCPUs (AMD EPYC, Intel Xeon).", "r²SCAN response to a field in VASP, with no result: 7,914 s on 16 vCPUs (AMD EPYC).", "r²SCAN+rVV10 elastic constants in VASP, 6 runs (100 atoms): 889 to 1,703 s each on 16 vCPUs (AMD EPYC).", "HSE06 levels in VASP, 4 runs (100 atoms): 177 to 363 s each on 16 vCPUs (AMD EPYC, Intel Xeon).", "r²SCAN optical spectrum in VASP, 4 runs (100 atoms): 346 to 1,054 s each on 16 vCPUs (AMD EPYC, Intel Xeon).", "r²SCAN response to a field in VASP, 3 runs (100 atoms): 2,508 to 4,986 s each on 16 vCPUs (AMD EPYC).", "r²SCAN+rVV10 force constants in VASP, 3 runs (100 atoms): 686 to 1,226 s each on 16 vCPUs (AMD EPYC, Intel Xeon)."]}